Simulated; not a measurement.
{"formula": "Cr5Al8", "space_group": "R3m", "property": "Bader charges", "method": {"name": "r²SCAN, with Bader's analysis of the density", "program": "our DFT code", "known_error": "In our tests on over 100 crystals, our DFT code's and VASP's mean charges of an element differed by 0.01 e in the median, and by about 0.3 e at most, in perchlorates, where our DFT code's match a calculation with all the electrons."}, "notes": ["Sites are numbered by element in the order of the structure's list, and are given only where an element's atoms differ by 0.05 e or more.", "A Bader charge is not an oxidation state: in a salt it's usually smaller, and in an alloy it also counts how the atoms share the space.", "Our own script averages the atoms' charges, and gives any maximum of the density on a bond between two like atoms of a non-metal or metalloid to those atoms.", "Electrons between the atoms, as in an electride, count as an atom's unless the density has a maximum there.", "The remaining notes are on the crystal's structure and ground state.", "r²SCAN puts the magnetic metals Cr, Fe and Co too low in energy beside many of their compounds, so one that has been made can seem unstable, most of all where that element is among its competing phases.", "r²SCAN can give a metal moments that are too large, or that the real one lacks, and can choose the wrong order.", "r²SCAN's large moments on Cr made several metals' volumes over 5% too large in our tests."], "values": {"mean_charges_e": {"Cr": -0.27, "Al": 0.17}, "charges_of_unlike_sites_e": {"Cr1": -0.17, "Cr2": -0.31, "Cr3": -0.14, "Cr4": -0.39, "Al1": 0.16, "Al2": 0.01, "Al3": 0.29, "Al4": 0.18, "Al5": 0.18}, "mean_basin_volumes_Å3": {"Cr": 15.1, "Al": 14.8}}, "structure": {"cell": {"a": 13, "c": 7.945}, "sites": [["Cr", "3a", 0, 0, 0], ["Cr", "9b", 0.074, 0.926, 0.7441], ["Cr", "9b", 0.1172, 0.8828, 0.0646], ["Cr", "9b", 0.2186, 0.7814, 0.5845], ["Al", "3a", 0, 0, 0.4977], ["Al", "9b", 0.1169, 0.8831, 0.4292], ["Al", "9b", 0.2157, 0.7843, 0.244], ["Al", "9b", 0.2527, 0.7473, 0.9033], ["Al", "18c", 0.0074, 0.3786, 0.4702]], "relaxed_in": "r²SCAN", "starting_structure": "a measured one from the Crystallography Open Database"}, "ground_state": {"method": "r²SCAN", "program": "our DFT code", "energy_above_hull_meV_per_atom": 165, "magnetic_order": "ferrimagnetic"}, "run_times": {"this_property": ["Our DFT code, r²SCAN single point with Bader charges (26 atoms, 256 k-points, spin-polarised): 91 s on 16 vCPUs (AMD EPYC)."]}}